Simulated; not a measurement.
{"reaction": "Zr(OMe)3(OiPr) → ZrH(OMe)3 + Me2CO", "what": "β-Hydride elimination from OiPr in isopropoxotrimethoxozirconium, in the gas", "ligands": {"OMe": "methoxo", "OiPr": "isopropoxo"}, "about": "Each species is calculated as one uncharged molecule in vacuum, in its lowest form found, whatever its form in a real solid, liquid or vapour. Molecules are chosen to fill series, and some have never been made.", "series": ["β-Hydride elimination from OiPr in M(OMe)3(OiPr), in the gas", "β-Hydride elimination from X in Zr(OMe)3X, in the gas", "β-Hydride elimination from OiPr in Zr(OiPr)Z3, in the gas"], "method": {"program": "The DFT code, in Gaussian basis sets, with all electrons and scalar relativity (X2C).", "structures": "Shapes, conformers and spins were searched with the learned potential OrbMol-v2. The lowest few of each spin were then relaxed in PBE0-D3(BJ), which also gave the harmonic vibrations. That used x2c-TZVPPall on C and H, and the energies' basis on other atoms.", "energies": "Single points on those structures, each with a search for lower electronic states, in x2c-TZVPPall (quadruple zeta from K on) with added diffuse functions, and with no counterpoise correction. Open shells are unrestricted, and so is a singlet where that lowers it. Each species has the spin that is lowest in ωB97M-V, which is the main method. ωB97M(2) is a double hybrid.", "CCSD(T)": "On restricted Hartree–Fock orbitals, in x2c-TZVPPall, plus MP2's change on going to x2c-QZVPPall with added diffuse functions. Hf to Hg instead have cc-pwCVTZ-PP and cc-pwCVQZ-PP, with core potentials. The valence is correlated, with any shells just under it, and the rest is frozen. It isn't extrapolated to a complete basis.", "thermal_terms": "An ideal gas at 1 bar, of rigid rotors with PBE0-D3(BJ)'s unscaled harmonic vibrations. The entropy of modes under about 100 cm⁻¹ is damped by Grimme's formula. Only one conformer counts, so entropies and free energies of floppy molecules are rough. All the methods share these terms, and the spin–orbit shift.", "charges_and_bond_orders": "Intrinsic charges and spin populations come from the DFT code's own form of intrinsic atomic orbitals, and bond orders are Wiberg–Mayer indices in similar orbitals.", "spin_orbit_coupling": "Its shift is that of self-consistent two-component PBE0, in a triple-zeta basis with spin–orbit core potentials on heavy atoms. A light degenerate radical has its first-order lowering instead, and a free F, Cl or Br atom has its hydride's shift plus that lowering (an atom's from the DFT code's built-in PBE atom)."}, "check_against_measurements": "This kind of step is unchecked, as the check had no such case. On 16 measured enthalpies of reductive elimination (of H2, CH4, SiH4 or a halogen, mostly from groups 13 and 14), ωB97M-V is off by a mean of 11 kJ/mol (3.7%), and passes the marks that were set beforehand.", "check_of_the_search": "Of 139 random reactions that were searched again, with 2.5 times the effort and other random starts, 0 of 263 species and 2 of 32 saddles came out over 4 kJ/mol lower. The largest fall in a barrier was 41 kJ/mol (13%). The reaction enthalpies moved by a mean of 0.1 kJ/mol (0.04%). That leaves out 1 whose repeat hadn't ended.", "products_less_reactants": {"enthalpy_at_298_K_kJ_per_mol": {"ωB97M-V": 212.9, "PBE0-D3(BJ)": 218.5, "r²SCAN-D4": 216.2, "ωB97M(2)": 217.1, "CCSD(T)": 220.5}, "agreement": "The 5 values agree on its sign. They span 8 kJ/mol, or 4% of ωB97M-V's.", "its_parts_kJ_per_mol": {"ωB97M-V electronic energy": 232.8, "spin–orbit shift": 0.0, "PBE0-D3(BJ) zero-point energy": -20.5, "heating to 298 K": 0.7}, "PBE0-D3(BJ)_entropy_at_298_K_J_per_mol_K": 168, "ωB97M-V_Gibbs_energy_at_1_bar_kJ_per_mol": {"298 K": 163, "500 K": 125, "700 K": 88}, "D3(BJ)_dispersion's_part_of_PBE0's_value_kJ_per_mol": 10.9}, "barrier": {"path": "One step, in the reactant's spin, in which a hydrogen moves from the ligand's β carbon to the centre, through a four-membered ring. No other mechanism was searched, and one may be faster.", "search": "It's the lowest found in 40 tries with the learned potential OrbMol-v2, refined in ωB97M-V. Only the potential's own saddle, which lies close by, was followed downhill to both sides.", "check_against_measurements": "This reaction counts as unchecked, as the check had too few cases like it. A check on 9 measured activation energies (of β-hydride elimination from alkyls of B, Al and Ga, and of the decay of SiH4, Si2H6 and GeH4) missed its marks, as only 5 gave a saddle in PBE0. With ωB97M-V added for such saddles, 9 of the same cases give one, and ωB97M-V is off by a mean of 10 kJ/mol (6.3%), and most on Si2H6, whose saddle lies under its products. Its changes between like molecules are 83% off, and too few are clear for a verdict.", "notes": ["PBE0-D3(BJ) gave no saddle here that could be followed down to both sides, so for this barrier the structures and vibrations of the saddle and the reactants are ωB97M-V's.", "In enthalpy the saddle lies below the separate products, so parting those takes more than this barrier."], "from_the_separate_reactants_to_the_saddle_without_tunnelling": {"enthalpy_at_298_K_kJ_per_mol": {"ωB97M-V": 178.3, "PBE0-D3(BJ)": 182.9, "r²SCAN-D4": 171.3, "ωB97M(2)": 184.6, "CCSD(T)": 187.7}, "agreement": "The 5 values agree on its sign. They span 16 kJ/mol, or 9% of ωB97M-V's.", "its_parts_kJ_per_mol": {"ωB97M-V electronic energy": 195.8, "spin–orbit shift": 0.0, "ωB97M-V zero-point energy": -15.6, "heating to 298 K": -1.9}, "ωB97M-V_entropy_at_298_K_J_per_mol_K": -19, "ωB97M-V_Gibbs_energy_at_1_bar_kJ_per_mol": {"298 K": 184, "500 K": 185, "700 K": 186}, "D3(BJ)_dispersion's_part_of_PBE0's_value_kJ_per_mol": -6.3}, "saddle_in_ωB97M-V_with_PBE0's_charges_and_orders": {"imaginary_wavenumber_cm⁻¹": 144, "breaking": [{"bond": "C–H", "length_Å": 2.087, "order": 0.14}, {"bond": "Zr–O", "length_Å": 2.321, "order": 0.29}], "forming": [{"bond": "Zr–H", "length_Å": 1.933, "order": 0.6}], "moving_hydrogen's_intrinsic_charge_e": -0.35, "centre's_intrinsic_charge_e": 1.49, "atoms_Å": "Zr 0.000 0.000 0.000; C 0.332 -1.611 -2.874; O 0.125 -0.965 -1.658; H -0.492 -1.407 -3.562; H 0.400 -2.692 -2.728; H 1.260 -1.268 -3.338; C 0.010 -1.820 2.671; O 0.103 -1.403 1.341; H 0.820 -2.515 2.906; H -0.937 -2.334 2.849; H 0.074 -0.968 3.354; C -2.555 1.958 0.284; O -1.589 1.093 -0.238; H -3.487 1.423 0.482; H -2.212 2.409 1.220; H -2.770 2.757 -0.429; C 1.438 3.320 0.911; C 1.439 1.955 1.534; C 2.731 1.448 2.102; O 0.367 1.396 1.818; H 1.517 4.048 1.724; H 2.290 3.454 0.250; H 0.508 3.490 0.376; H 1.659 0.950 -0.282; H 3.559 1.623 1.420; H 2.650 0.391 2.340; H 2.921 2.005 3.024"}}, "rates": {"method": "Transition-state theory for this one path, with no tunnelling or recrossing. It's capped where the step or its reverse would outrun the collisions of hard spheres 5 Å across. It's the forward rate alone, in the high-pressure limit, so a small molecule at a reactor's pressure can be far slower, and a surface far faster. The rates aren't checked against measurements, and an error of 10 kJ/mol changes one 8-fold at 300 °C. The methods share their entropies, whose error can be tenfold too, and isn't in the spread.", "200 °C": {"log10_of_the_rate_per_s": {"ωB97M-V": -7.4, "PBE0-D3(BJ)": -8.0, "r²SCAN-D4": -6.7, "ωB97M(2)": -8.1, "CCSD(T)": -8.5}, "spread_across_methods_in_powers_of_ten": 1.8, "in_ωB97M-V": {"set_by": "the saddle", "ΔH_kJ_per_mol": 178, "log10_of_the_prefactor_of_exp(−ΔH/RT)_per_s": 12.2}}, "300 °C": {"log10_of_the_rate_per_s": {"ωB97M-V": -3.8, "PBE0-D3(BJ)": -4.3, "r²SCAN-D4": -3.2, "ωB97M(2)": -4.4, "CCSD(T)": -4.7}, "spread_across_methods_in_powers_of_ten": 1.5, "in_ωB97M-V": {"set_by": "the saddle", "ΔH_kJ_per_mol": 178, "log10_of_the_prefactor_of_exp(−ΔH/RT)_per_s": 12.4}}, "400 °C": {"log10_of_the_rate_per_s": {"ωB97M-V": -1.3, "PBE0-D3(BJ)": -1.6, "r²SCAN-D4": -0.7, "ωB97M(2)": -1.8, "CCSD(T)": -2.0}, "spread_across_methods_in_powers_of_ten": 1.3, "in_ωB97M-V": {"set_by": "the saddle", "ΔH_kJ_per_mol": 178, "log10_of_the_prefactor_of_exp(−ΔH/RT)_per_s": 12.6}}}, "species": [{"species": "Zr(OMe)3(OiPr)", "name": "isopropoxotrimethoxozirconium", "formula": "C6H16O4Zr", "spin": "singlet", "starts_relaxed": {"by the learned potential": 40, "by DFT, until clearly higher": 3}, "in_PBE0-D3(BJ)": {"bonds_to_the_centre": [{"ligand": "OMe", "count": 3, "distances_Å": {"Zr–O": 1.926}, "bond_order": 0.94, "relaxed_force_constant_N_per_m": 376, "ligand's_intrinsic_charge_e": -0.4}, {"ligand": "OiPr", "count": 1, "distances_Å": {"Zr–O": 1.925}, "bond_order": 0.96, "relaxed_force_constant_N_per_m": 367, "ligand's_intrinsic_charge_e": -0.39}], "angles_degrees": {"O–Zr–O": [109, 110]}, "centre's_charge_e": {"intrinsic": 1.6, "Bader": 2.65}, "dipole_moment_D": 0.2, "highest_filled_level_eV": -7.47, "orbital_gap_eV": 7.19, "zero_point_energy_kJ_per_mol": 581.6, "entropy_at_298_K_J_per_mol_K": 591, "strongest_harmonic_infrared_bands_[cm⁻¹,km/mol]": [[521, 280], [1204, 559], [1214, 1417], [2999, 396], [3066, 241]], "atoms_Å": "Zr 0.000 0.000 0.000; C 0.353 -1.596 -2.879; O 0.195 -0.935 -1.673; H -0.566 -1.551 -3.472; H 0.600 -2.651 -2.716; H 1.160 -1.146 -3.468; C -0.096 -2.170 2.498; O -0.064 -1.264 1.452; H 0.017 -3.196 2.131; H -1.046 -2.106 3.041; H 0.715 -1.973 3.209; C -2.773 1.807 -0.041; O -1.624 1.034 -0.020; H -3.437 1.541 0.789; H -2.529 2.871 0.046; H -3.324 1.660 -0.977; C 1.949 3.471 0.744; C 2.521 2.076 0.573; C 3.245 1.601 1.819; O 1.500 1.181 0.248; H 1.240 3.487 1.576; H 2.741 4.194 0.952; H 1.425 3.783 -0.160; H 3.234 2.091 -0.262; H 4.078 2.264 2.062; H 3.636 0.593 1.673; H 2.558 1.583 2.668"}}, {"species": "ZrH(OMe)3", "name": "hydridotrimethoxozirconium", "formula": "C3H10O3Zr", "spin": "singlet", "starts_relaxed": {"by the learned potential": 32, "by DFT, until clearly higher": 1}, "in_PBE0-D3(BJ)": {"bonds_to_the_centre": [{"ligand": "H", "count": 1, "distances_Å": {"Zr–H": 1.874}, "bond_order": 0.83, "relaxed_force_constant_N_per_m": 151, "ligand's_intrinsic_charge_e": -0.36}, {"ligand": "OMe", "count": 3, "distances_Å": {"Zr–O": 1.913}, "bond_order": 1.01, "relaxed_force_constant_N_per_m": 387, "ligand's_intrinsic_charge_e": -0.37}], "angles_degrees": {"H–Zr–O": [106], "O–Zr–O": [113]}, "centre's_charge_e": {"intrinsic": 1.47, "Bader": 2.5}, "dipole_moment_D": 2.9, "highest_filled_level_eV": -7.35, "orbital_gap_eV": 7.01, "zero_point_energy_kJ_per_mol": 341.6, "entropy_at_298_K_J_per_mol_K": 464, "strongest_harmonic_infrared_bands_[cm⁻¹,km/mol]": [[582, 430], [1206, 1340], [1632, 380], [3012, 315], [3082, 199]], "atoms_Å": "Zr 0.000 0.000 0.000; H -0.696 -1.569 -0.754; C 2.062 -0.812 2.438; O 1.179 -0.575 1.393; H 1.686 -0.382 3.371; H 2.193 -1.888 2.585; H 3.043 -0.373 2.226; C -2.488 1.809 1.182; O -1.511 0.974 0.655; H -2.536 2.751 0.626; H -2.279 2.038 2.232; H -3.468 1.327 1.125; C 1.611 1.687 -2.327; O 0.908 0.903 -1.421; H 1.586 1.231 -3.321; H 1.172 2.687 -2.398; H 2.657 1.790 -2.023"}}, {"species": "Me2CO", "name": "acetone", "formula": "C3H6O", "smiles": "CC(C)=O", "spin": "singlet"}], "run_times": ["search over shapes, conformers and spins, with the learned potential OrbMol-v2, 3 runs (10 to 27 atoms): 17 to 181 s each on 4 vCPUs (AMD EPYC, Intel Xeon).", "PBE0-D3(BJ) relaxations and vibrations, in the DFT code (27 atoms): 475 s on 16 vCPUs (AMD EPYC).", "single points in four functionals, with PBE0's charges and bond orders, in the DFT code, 3 runs (27 atoms): 172 to 203 s each on 16 vCPUs (AMD EPYC).", "PBE0-D3(BJ) relaxations and vibrations, in the DFT code (17 atoms): 176 s on 8 vCPUs (AMD EPYC).", "single points in four functionals, with PBE0's charges and bond orders, in the DFT code (17 atoms): 104 s on 8 vCPUs (AMD EPYC).", "PBE0-D3(BJ) relaxations and vibrations, in the DFT code (10 atoms): 15 s on 4 vCPUs (AMD EPYC).", "single points in four functionals, with PBE0's charges and bond orders, in the DFT code (10 atoms): 29 s on 4 vCPUs (AMD EPYC).", "PBE0 single points without and with spin–orbit coupling, in the DFT code, 3 runs (27 atoms): 26 to 32 s each on 8 vCPUs (AMD EPYC).", "CCSD(T) in a triple-zeta basis, and MP2 in a quadruple-zeta one, in the DFT code, 3 runs (27 atoms): 43 to 50 s each on one H200.", "PBE0 single points without and with spin–orbit coupling, in the DFT code, 2 runs (10 to 17 atoms): 5 to 13 s each on 4 vCPUs (AMD EPYC).", "CCSD(T) in a triple-zeta basis, and MP2 in a quadruple-zeta one, in the DFT code (17 atoms): 329 s on 16 vCPUs (AMD EPYC).", "CCSD(T) in a triple-zeta basis, and MP2 in a quadruple-zeta one, in the DFT code (10 atoms): 11 s on 8 vCPUs (AMD EPYC).", "search for the saddle point, with the learned potential OrbMol-v2 (27 atoms): 830 s on 4 vCPUs (AMD EPYC).", "PBE0-D3(BJ) saddle search and vibrations, in the DFT code (27 atoms): 675 s on 16 vCPUs (AMD EPYC).", "ωB97M-V saddle search, relaxations and vibrations, in the DFT code (27 atoms): 682 s on 16 vCPUs (AMD EPYC)."]}